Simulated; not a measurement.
{"material": "amorphous SiO₂/largely crystalline HfO₂ with an oxide layer of 75% Mg and 25% Ba", "family": "dipole layers between amorphous silica and largely crystalline hafnia", "design": {"dopant": "Mg", "codopant": "Ba", "share": 25}, "added_cations_1e14_per_cm2": {"Ba": 1.81, "Mg": 5.44}, "method": "Learned potentials made this structure. NEP89 quenched the two films, and PET-MAD relaxed them, and then, with every mass set to 25 u, melted the middle of the stack at 5000 K, held it at 3200 K for 4.5 ps, cooled it to 1400 K in 9 ps and then to 100 K, and relaxed it. r²SCAN at 500 eV (PAW, Γ point, dipole correction) then relaxed it for up to 12 steps, towards 0.12 eV/Å. Atoms tagged 0 stayed where the potentials put them, and those tagged 2 moved as one body. The undoped stacks' and crystalline oxides' values were calculated beforehand in the DFT code, with the same PAW files. A threshold shift is the vacuum step of a blank, which is the same stack with a layer of HfO₂, less this stack's.", "check_against_measurements": "This method missed its check: for six elements, differences between mean shifts were 0.32 V off, where 0.25 was allowed and predicting no change gives 0.44. That supports a large change's direction, and not its size. The other quantities are unchecked. No measured shift was compared for Ba.", "limits": "There is no silicon channel, gate metal or fixed charge, and the layer was put at the interface by hand. The potentials have no explicit long-range electrostatics. PET-MAD's energies favour large dipoles more than r²SCAN's do, so it probably exaggerates differences between layers. The slab's free faces can set its gap. The melt's height is fixed by an assumed volume for each oxide, which the added thickness mostly repeats.", "note": "This is one small glass. Its step scatters from glass to glass by 0.6 to 1.2 V, depending on the layer, so only the mean of many is a prediction. A state's shares are as the DFT code divides it among the atoms, and another division would give other shares.", "zero_of_the_shifts": "The blank only adds HfO₂ to HfO₂, which should shift nothing, yet its vacuum step lies 0.26 ± 0.05 V from that of the stack with no layer, for an unknown cause. So the zero of these shifts is unsure by about that much, and those from the blank were mostly more negative than the measured ones.", "threshold_shift_of_all_cells_V": {"mean": -0.705, "standard_error": 0.079, "cells": 128, "mean_from_the_stack_with_no_layer": -0.441}, "r2SCAN": {"vacuum_step_hafnia_less_silica_eV": -1.898, "slab_gap_eV": 3.465, "highest_filled_state_shares": {"O": 0.94, "Si": 0.04, "Hf": 0.0, "Ba": 0.02, "Mg": 0.0}, "lowest_empty_state_shares": {"O": 0.4, "Si": 0.0, "Hf": 0.6, "Ba": 0.0, "Mg": 0.0}, "threshold_shift_V": 0.309, "largest_force_left_eV_per_angstrom": 0.108, "dopants": {"Ba": {"effective_coordination_number": 3.23, "oxygen_bond_angstrom": 2.515, "share_of_its_oxygens_on_Si": 1.0, "share_of_its_oxygens_on_Hf": 0.14}, "Mg": {"effective_coordination_number": 4.53, "oxygen_bond_angstrom": 2.075, "share_of_its_oxygens_on_Si": 0.35, "share_of_its_oxygens_on_Hf": 0.78}}, "Si_O_Si_bridges": 40, "oxygens_on_one_Si": 16, "O_O_bonds": 0}, "structure_from_the_learned_potentials": {"cell_angstrom": [10.5, 10.5, 28.0], "elements": "O Si O O Si O O O O O O O Si Si O O Si Si O O Si O O O O O O Si Si O Si Si O Si Si Si O Si O O O Si Si O O O O O Si Si O O Si Si O O O O O O Si O O O O Si O O O O Si O O O O Hf O O Hf O O O O O O O Hf O O O O O O Hf O O O O Hf O O O Hf Hf O O Hf Hf O O O O O O O O Hf O Hf O Hf Hf O Hf O Hf O Hf O Hf Hf O Hf O O Hf O Hf Hf O O Hf O Hf Ba O O Mg Mg Ba Mg O O O Mg Mg O O Mg O", "tags": "1110101000100111000001001001111110110001010111110001001000010100101100101222221122111122212121221122121111222111111212221222212121112121222112111111111111111111", "positions_angstrom": [[8.358, 8.286, 15.826], [2.586, 9.121, 15.895], [0.109, 1.332, 9.963], [10.174, 3.996, 5.054], [8.665, 0.659, 12.988], [6.128, 1.006, 5.532], [6.029, 0.938, 10.258], [4.032, 7.667, 8.155], [0.287, 7.834, 7.37], [8.171, 8.088, 7.72], [5.119, 10.324, 12.493], [9.475, 1.37, 5.445], [5.433, 10.312, 6.426], [3.472, 3.932, 9.379], [9.655, 9.23, 9.695], [1.26, 9.572, 16.766], [9.619, 8.668, 8.12], [2.504, 10.096, 6.688], [2.319, 4.42, 5.433], [2.261, 8.677, 5.886], [0.765, 8.012, 5.826], [6.99, 6.756, 9.808], [1.303, 0.606, 6.315], [10.314, 9.224, 5.215], [6.752, 7.938, 18.665], [5.412, 8.695, 6.109], [7.575, 3.194, 5.356], [0.413, 2.407, 13.446], [5.595, 10.019, 10.983], [5.044, 7.069, 11.533], [6.645, 7.338, 11.276], [9.278, 0.378, 9.927], [10.155, 4.018, 9.641], [4.936, 7.294, 6.851], [4.176, 5.72, 11.821], [0.575, 2.861, 10.316], [6.409, 2.52, 7.658], [6.594, 1.3, 8.72], [6.242, 6.45, 7.298], [2.088, 3.08, 9.808], [8.523, 5.543, 8.278], [7.896, 9.823, 15.378], [10.264, 0.127, 6.099], [8.186, 1.142, 9.014], [0.454, 3.054, 11.94], [3.911, 6.064, 17.231], [3.411, 5.207, 10.465], [6.798, 8.938, 11.07], [9.132, 2.937, 5.763], [0.816, 5.0, 5.686], [6.099, 10.469, 7.909], [2.213, 8.036, 10.209], [6.217, 2.586, 6.033], [9.75, 4.507, 8.152], [10.043, 3.168, 14.577], [9.269, 3.171, 7.367], [0.504, 5.069, 7.284], [4.152, 6.164, 5.975], [0.719, 6.55, 5.122], [4.368, 9.483, 10.09], [3.755, 4.588, 6.205], [4.678, 3.025, 9.788], [2.544, 9.824, 8.28], [3.454, 4.271, 7.769], [3.178, 9.891, 14.634], [7.463, 6.754, 8.291], [3.11, 6.143, 13.032], [8.656, 0.382, 11.417], [3.888, 0.28, 6.285], [4.923, 3.544, 5.707], [3.271, 8.68, 9.21], [9.679, 10.195, 7.562], [1.464, 4.3, 18.93], [2.768, 2.498, 20.926], [0.042, 2.49, 21.12], [4.172, 7.74, 21.416], [2.8, 0.741, 22.877], [8.052, 0.742, 22.877], [0.012, 4.242, 17.554], [1.143, 2.41, 17.154], [0.036, 5.986, 21.125], [8.046, 4.241, 22.892], [9.395, 5.997, 17.216], [9.061, 2.862, 17.193], [6.648, 0.694, 18.547], [7.526, 4.643, 14.766], [9.419, 4.237, 21.416], [2.796, 4.238, 22.886], [0.362, 0.735, 22.936], [1.409, 7.553, 18.49], [2.76, 5.984, 20.929], [6.671, 4.199, 18.965], [8.009, 5.984, 20.93], [7.846, 6.0, 18.753], [8.019, 2.5, 20.93], [0.043, 9.485, 21.117], [9.098, 0.962, 19.326], [3.861, 0.659, 19.253], [1.51, 2.489, 22.508], [8.049, 7.738, 22.881], [3.871, 7.729, 19.331], [5.608, 7.744, 22.946], [3.638, 6.221, 15.026], [2.449, 3.174, 15.738], [3.774, 2.355, 17.161], [9.217, 4.326, 19.259], [4.172, 4.241, 21.416], [6.761, 2.492, 22.513], [5.289, 9.489, 21.124], [6.281, 10.084, 15.683], [1.514, 4.842, 16.189], [6.506, 5.895, 17.136], [9.233, 7.591, 19.246], [4.01, 4.232, 19.159], [7.779, 1.943, 13.472], [0.358, 7.738, 22.941], [5.252, 4.272, 17.442], [5.612, 0.741, 22.938], [9.424, 7.736, 21.413], [5.605, 4.241, 22.945], [10.224, 7.9, 17.414], [4.178, 0.743, 21.412], [2.797, 7.738, 22.883], [6.756, 5.99, 22.516], [5.293, 2.493, 21.123], [7.769, 2.463, 18.754], [5.286, 5.992, 21.13], [7.809, 9.612, 18.927], [2.767, 9.488, 20.928], [2.702, 5.978, 18.849], [2.586, 9.508, 18.825], [8.67, 0.677, 15.883], [1.509, 9.485, 22.508], [2.203, 7.591, 15.437], [8.019, 9.488, 20.929], [2.525, 2.265, 18.837], [0.355, 4.236, 22.942], [9.429, 0.737, 21.411], [6.759, 9.49, 22.51], [5.243, 7.348, 14.959], [7.52, 6.646, 12.424], [1.505, 5.985, 22.512], [6.477, 2.695, 16.775], [8.129, 2.801, 15.3], [4.211, 2.224, 12.053], [9.396, 9.591, 17.771], [4.15, 4.263, 15.42], [5.068, 9.381, 14.226], [5.11, 7.646, 17.642], [1.306, 8.339, 12.273], [7.24, 6.591, 15.397], [1.365, 0.613, 18.944], [1.974, 2.393, 13.957], [10.286, 0.892, 13.3], [6.991, 4.891, 12.945], [5.371, 0.898, 17.058], [3.765, 9.217, 17.114], [5.172, 4.6, 12.446], [10.353, 0.787, 17.508], [8.146, 9.813, 13.737]]}, "structure_after_r2SCAN": {"cell_angstrom": [10.5, 10.5, 28.0], "elements": "O Si O O Si O O O O O O O Si Si O O Si Si O O Si O O O O O O Si Si O Si Si O Si Si Si O Si O O O Si Si O O O O O Si Si O O Si Si O O O O O O Si O O O O Si O O O O Si O O O O Hf O O Hf O O O O O O O Hf O O O O O O Hf O O O O Hf O O O Hf Hf O O Hf Hf O O O O O O O O Hf O Hf O Hf Hf O Hf O Hf O Hf O Hf Hf O Hf O O Hf O Hf Hf O O Hf O Hf Ba O O Mg Mg Ba Mg O O O Mg Mg O O Mg O", "tags": "1110101000100111000001001001111110110001010111110001001000010100101100101222221122111122212121221122121111222111111212221222212121112121222112111111111111111111", "positions_angstrom": [[8.402, 8.456, 15.539], [2.487, 9.311, 15.558], [0.166, 1.321, 9.814], [10.174, 3.996, 5.054], [8.636, 0.788, 12.832], [6.128, 1.006, 5.532], [6.024, 0.983, 10.237], [4.032, 7.667, 8.155], [0.287, 7.834, 7.37], [8.171, 8.088, 7.72], [5.149, 10.424, 12.442], [9.475, 1.37, 5.445], [5.433, 10.312, 6.426], [3.491, 3.943, 9.347], [9.68, 9.226, 9.68], [1.226, 9.918, 16.39], [9.619, 8.668, 8.12], [2.504, 10.096, 6.688], [2.319, 4.42, 5.433], [2.261, 8.677, 5.886], [0.765, 8.012, 5.826], [7.057, 6.742, 9.846], [1.303, 0.606, 6.315], [10.314, 9.224, 5.215], [6.849, 8.168, 18.301], [5.412, 8.695, 6.109], [7.575, 3.194, 5.356], [0.441, 2.432, 13.331], [5.575, 10.067, 10.941], [4.954, 7.127, 11.352], [6.558, 7.394, 11.238], [9.323, 0.387, 9.807], [10.207, 4.022, 9.618], [4.936, 7.294, 6.851], [4.085, 5.788, 11.677], [0.634, 2.832, 10.214], [6.409, 2.52, 7.658], [6.594, 1.3, 8.72], [6.242, 6.45, 7.298], [2.162, 3.005, 9.754], [8.523, 5.543, 8.278], [7.829, 9.975, 15.185], [10.264, 0.127, 6.099], [8.19, 1.15, 8.951], [0.494, 3.026, 11.825], [4.019, 6.295, 16.935], [3.307, 5.241, 10.36], [6.767, 8.975, 10.993], [9.132, 2.937, 5.763], [0.816, 5.0, 5.686], [6.099, 10.469, 7.909], [2.212, 8.009, 10.174], [6.217, 2.586, 6.033], [9.75, 4.507, 8.152], [10.122, 3.313, 14.404], [9.269, 3.171, 7.367], [0.504, 5.069, 7.284], [4.152, 6.164, 5.975], [0.719, 6.55, 5.122], [4.32, 9.546, 10.086], [3.755, 4.588, 6.205], [4.757, 3.13, 9.768], [2.544, 9.824, 8.28], [3.454, 4.271, 7.769], [3.03, 9.88, 14.178], [7.463, 6.754, 8.291], [3.028, 6.25, 12.872], [8.719, 0.432, 11.295], [3.888, 0.28, 6.285], [4.923, 3.544, 5.707], [3.262, 8.678, 9.202], [9.679, 10.195, 7.562], [1.613, 4.614, 18.527], [2.942, 2.78, 20.562], [0.217, 2.771, 20.757], [4.347, 8.021, 21.052], [2.975, 1.023, 22.513], [8.226, 1.023, 22.513], [0.121, 4.502, 17.19], [1.256, 2.675, 16.862], [0.21, 6.268, 20.761], [8.22, 4.522, 22.528], [9.578, 6.255, 16.855], [9.176, 3.1, 16.886], [6.793, 0.951, 18.362], [7.515, 4.737, 14.503], [9.594, 4.518, 21.052], [2.971, 4.52, 22.523], [0.536, 1.016, 22.572], [1.531, 7.881, 18.168], [2.934, 6.266, 20.565], [6.836, 4.499, 18.626], [8.184, 6.266, 20.567], [7.981, 6.288, 18.355], [8.193, 2.782, 20.567], [0.217, 9.766, 20.753], [9.282, 1.236, 18.97], [4.046, 0.916, 18.843], [1.684, 2.771, 22.144], [8.223, 8.019, 22.518], [4.017, 8.034, 18.965], [5.782, 8.026, 22.582], [3.461, 6.362, 14.855], [2.579, 3.35, 15.438], [3.879, 2.597, 16.858], [9.393, 4.599, 18.901], [4.347, 4.522, 21.052], [6.935, 2.774, 22.149], [5.463, 9.77, 20.76], [6.234, 10.115, 15.645], [1.691, 5.083, 15.755], [6.64, 6.145, 16.734], [9.356, 7.872, 18.881], [4.161, 4.51, 18.837], [7.822, 2.159, 13.19], [0.532, 8.019, 22.577], [5.403, 4.547, 17.123], [5.786, 1.022, 22.575], [9.598, 8.017, 21.049], [5.78, 4.522, 22.581], [10.348, 8.179, 17.006], [4.352, 1.024, 21.048], [2.971, 8.019, 22.52], [6.93, 6.271, 22.152], [5.468, 2.775, 20.759], [7.903, 2.711, 18.445], [5.46, 6.274, 20.766], [7.917, 9.822, 18.578], [2.941, 9.769, 20.564], [2.826, 6.294, 18.526], [2.709, 9.742, 18.491], [8.538, 0.881, 15.623], [1.683, 9.766, 22.144], [1.97, 7.764, 15.299], [8.193, 9.769, 20.565], [2.64, 2.538, 18.506], [0.529, 4.518, 22.578], [9.604, 1.018, 21.047], [6.933, 9.771, 22.146], [5.093, 7.548, 14.8], [7.288, 6.743, 12.525], [1.679, 6.266, 22.148], [6.559, 2.886, 16.557], [8.166, 2.954, 15.062], [4.147, 2.245, 11.935], [9.473, 9.845, 17.398], [4.242, 4.475, 15.11], [5.0, 9.478, 14.118], [5.284, 7.918, 17.048], [1.35, 8.537, 12.243], [7.204, 6.763, 14.823], [1.528, 0.867, 18.646], [2.014, 2.37, 13.802], [10.248, 0.943, 13.257], [6.925, 4.827, 12.697], [5.386, 1.127, 17.015], [3.719, 9.438, 16.694], [5.082, 4.663, 12.279], [10.488, 1.023, 17.249], [7.959, 10.0, 13.545]]}, "run_times": ["melt and quench of 2 cells with the learned potential PET-MAD, 64 runs (160 atoms): 1,922 to 4,741 s each on 4 vCPUs (AMD EPYC, Intel Xeon).", "r²SCAN relaxation, 128 runs (160 atoms): 96 to 1,049 s each on 16 vCPUs (AMD EPYC, Intel Xeon).", "HSE06 single point, 4 runs (160 atoms): 416 to 700 s each on 16 vCPUs (AMD EPYC, Intel Xeon)."]}